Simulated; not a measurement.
{"formula": "Ti2MoSn", "space_group": "P4/mmm", "property": "surface energy and work function", "of": {"face": "(1 0 0)", "termination": "half a plane of Ti, with MoSn at 1.68 Å beneath it as cut"}, "method": {"name": "r²SCAN on a slab", "program": "dft", "known_error": "In our r²SCAN tests, work functions were 0.2 eV too low on average and up to 0.7 (37 faces of 16 crystals), and five elements' mean surface energies within 21% of measurement; compounds' are untested."}, "notes": ["The surface stress is rough: in our test on one face of a metal, it went from 0.8 to 1.9 N/m with the mesh and the thickness.", "The cut leaves half of one plane on each side, and a face that ends in a whole plane can have very different values.", "The slab is bare and stoichiometric. A learned potential (PET-OMat) chose its cut and starting positions, from which r²SCAN relaxed it. A reconstruction may have been missed, and no other thickness was tried.", "The values leave out spin–orbit coupling."], "structure": {"cell": {"a": 3.357, "c": 6.122}, "sites": [["Ti", "2g", 0, 0, 0.2269], ["Mo", "1c", 0.5, 0.5, 0], ["Sn", "1d", 0.5, 0.5, 0.5]], "relaxed_in": "r²SCAN", "starting_structure": "a calculated one from the Open Quantum Materials Database", "slab": {"atoms": 40, "thickness_A": 16.8, "surface_cell": {"a": 3.36, "b": 12.24, "gamma": 90.0}}}, "values": {"surface_energy_J_per_m2": 2.12, "work_function_eV": 3.46, "tensile_surface_stress_averaged_over_directions_N_per_m": 1.6, "outer_atoms_move_out_from_slab_middle_A": {"Ti": -0.23}}, "ground_state": {"method": "r²SCAN", "program": "dft", "energy_above_hull_meV_per_atom": 36, "magnetic_order": "none"}, "notes_on_the_results": {"notes": ["The cut breaks 19.5 Ti–Mo (2.75 Å), 19.5 Ti–Sn (2.90 Å), 14.6 Ti–Ti (3.34 to 3.36 Å), 4.9 Mo–Mo (3.36 Å) and 4.9 Sn–Sn (3.36 Å) bonds per nm², for the two new faces together.", "Another cut of this face gives 2.25 J/m², as the mean of its two sides.", "Another cut of this face gives 2.06 J/m².", "The remaining notes are on the crystal's structure and ground state.", "The crystal lies 36 meV per atom above another structure of this formula, one built by analogy with a form of Ti₂NbSn, in space group Cmcm."]}, "run_times": {"this_property": ["The learned potential PET-OMat, first guess at the structure, which DFT may not use (4 atoms): 10 s on 4 vCPUs (AMD EPYC).", "The learned potential PET-OMat, screening and relaxations of candidate slabs, 3 runs (at most 112 atoms): from 21 s (1 face) to 2.3 min (14 faces) on 16 vCPUs (AMD EPYC), summing to 3.2 min.", "r²SCAN relaxation in a fixed cell, 3 runs (cell with vacuum): from 25 s (12 atoms, 121 k-points, 4 steps) to 4.8 min (24 atoms, 66 k-points, 5 steps) on 4 vCPUs (AMD EPYC), summing to 6.4 min.", "r²SCAN relaxation in a fixed cell, 3 runs (cell with vacuum): from 30 s (20 atoms, 66 k-points, 5 steps) to 61 s (40 atoms, 36 k-points, 6 steps) on 16 vCPUs, summing to 2.5 min.", "r²SCAN single point, 8 runs: from 19 s (4 atoms, 3,179 k-points) to 1.9 min (8 atoms, 1,700 k-points) on 4 vCPUs, summing to 6.5 min.", "r²SCAN single point, 4 runs: from 10 s (8 atoms, 1,620 k-points) to 55 s (40 atoms, 81 k-points, cell with vacuum) on 16 vCPUs, summing to 2.4 min.", "Together these used 3.0 vCPU-hours.", "These runs were for 6 cuts of its faces together."]}}